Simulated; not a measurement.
{"formula": "Ba2YGaTe5", "space_group": "Cmc2_1", "property": "point defect", "of": {"defect": "Ga vacancy"}, "method": {"name": "r²SCAN+rVV10 supercell at one k-point, searched from several starting structures in PBEsol, corrected for its size, and set against HSE06's band edges", "program": "VASP 6.6.1, with our DFT code for the band edges and the permittivity, and pydefect 0.10.1 for the correction", "known_error": "This sort of defect wasn't checked systematically, but donors' levels deeper than 0.1 eV were 0.4 eV from measured ones on average, and anion vacancies' 0.6 eV; formation energies were 0.5 eV off for Schottky and Frenkel pairs, nearly all in halides, and a like calculation of neutral oxygen vacancies was 0.8 eV off."}, "notes": ["Charges from +1 to −3 were calculated, in a supercell of 54 atoms whose images lie 12.1 Å apart. There, at one mean-value k-point, away from Γ, VASP relaxed 33 defect structures with PBEsol, and then, with r²SCAN+rVV10, the best at each charge that the defect held. A relaxation stops, often at its first step in the second functional, once it is predicted to gain under 4 meV more in the first or 8 meV in the second, and that gain is counted. One that runs out of steps may have up to 50 meV left. The size correction (after Kumagai and Oba) uses a static permittivity of 13.4 to 14.4 by axis.", "The remaining notes are on the crystal's structure and ground state.", "Without spin–orbit coupling, a narrow gap in r²SCAN+rVV10 of a compound of Sb, Te, Hg or Tl can be too wide as well as too narrow.", "With spin–orbit coupling a gap in r²SCAN+rVV10 is usually too narrow, so it needn't be nearer the real one than the gap without."], "caution": "Some of these results are doubtful; see the notes after them.", "values": {"host_band_gap_eV": 1.08, "stable_charges": [1, -1, -3], "further_charges_may_be_stable": true, "transition_levels": [{"charges": "+1/-1", "above_valence_band_eV": 0.62, "below_conduction_band_eV": 0.46}, {"charges": "-1/-3", "above_valence_band_eV": 1.01, "below_conduction_band_eV": 0.07}], "formation_energy_with_fermi_level_at_valence_band_top_eV": {"+1": 0.52, "-1": 1.75, "-2": 2.84, "-3": 3.78}, "formation_energy_with_fermi_level_in_mid_gap_eV": 1.06, "growth_for_these_energies": {"favours_the_defect": "most", "chemical_potentials_from_elements_at_0_K_eV": {"Ga": -1.04}, "in_equilibrium_with": ["solid BaY₂Te₄ from the Materials Project", "solid BaTe₂ from the Materials Project"]}, "opposite_growth": {"chemical_potentials_from_elements_at_0_K_eV": {"Ga": -0.2}, "in_equilibrium_with": ["solid BaTe from the Materials Project", "solid BaY₂Te₄ from the Materials Project", "solid GaTe from the Materials Project"], "adds_to_formation_energy_eV": 0.85}}, "structure": {"cell": {"a": 4.467, "b": 20.16, "c": 14.149}, "sites": [["Ba", "4a", 0, 0.1215, 0], ["Ba", "4a", 0, 0.1268, 0.3612], ["Y", "4a", 0, 0.204, 0.6625], ["Ga", "4a", 0, 0.4405, 0.2609], ["Te", "4a", 0, 0.0439, 0.653], ["Te", "4a", 0, 0.2969, 0.0175], ["Te", "4a", 0, 0.3126, 0.3168], ["Te", "4a", 0, 0.3518, 0.6795], ["Te", "4a", 0, 0.4984, 0.9207]], "relaxed_in": "r²SCAN+rVV10", "starting_structure": "a measured one from the Crystallography Open Database"}, "ground_state": {"method": "r²SCAN+rVV10", "program": "our DFT code", "energy_above_hull_meV_per_atom": 0, "magnetic_order": "none"}, "notes_on_the_results": {"notes": ["Aligned by the mean electrostatic potential, HSE06's valence-band top lies 0.23 eV below r²SCAN+rVV10's, and its conduction-band bottom 0.17 eV above r²SCAN+rVV10's, whose gap is 0.68 eV with the supercell's settings. These values leave out spin–orbit coupling, which narrows the ground state's gap by 0.23 eV. Unless it is said below, a deep level stays put while those edges move, so its depth changes by that edge's shift.", "The level (+1/−1) takes more than one electron at once (negative U), and there the charge 0 lies 0.45 eV higher by a hydrogen-like estimate. The level (−1/−3) takes more than one electron at once, but there the charge −2 lies 0.07 eV higher, so near that a negative U isn't shown.", "At a charge of −3, its 4 nearest Te (at first 2.58 to 2.72 Å away) move by up to 0.3 Å outwards. At a charge of −1, its 4 nearest Te (at first 2.58 to 2.72 Å away) move by up to 0.3 Å outwards and 0.7 Å inwards, and two Te have formed a bond of 2.82 Å. At a charge of +1, one Te atom nearby moves 2.7 Å, into the empty site, and then has 4 Te at 2.88 to 3.46 Å.", "At a charge of −1 or above, the vacancy's holes can bond the anions around it in many ways. So further starting structures brought those anions together, or moved one towards the empty site. The most promising new structures, if any, were also relaxed in r²SCAN+rVV10, and count where it finds them clearly lower. A still lower one isn't ruled out. That near the conduction-band bottom, and at so high a charge, (−1/−3) may not lie in the gap at all, given the error of the correction for the cell's size.", "The level (−1/−3) lies inside r²SCAN's own conduction band, and would leave the gap if it moved with that edge to HSE06's. At a charge of +1 it has in effect become Te on Ga's site beside a vacancy of Te. No barrier to that change was calculated, so a plain vacancy may persist, with other levels. Only the nearest neighbours are listed, so longer bonds may be left out."]}, "run_times": {"this_property": ["Our DFT code, r²SCAN single point (18 atoms, 20 k-points): 29 s on 4 vCPUs (AMD EPYC).", "Our DFT code, r²SCAN single point (18 atoms, 81 k-points): 22 s on 16 vCPUs (AMD EPYC).", "Our DFT code, r²SCAN single point with band energies, 2 runs (18 atoms, 40 k-points): 23 s (bands at 16 k-points) and 54 s (bands at 66 k-points) on 16 vCPUs (AMD EPYC).", "Our DFT code, r²SCAN single point with band energies (18 atoms, 40 k-points, bands at 4 k-points): 37 s on 4 vCPUs (AMD EPYC 9R45).", "Our DFT code, HSE06 single point with band energies (18 atoms, 24 k-points, bands at 1 k-point): 4.0 min on 32 vCPUs (AMD EPYC).", "Our DFT code, r²SCAN DFPT Γ-point phonons, permittivity and Born charges with their ground state (18 atoms, 81 k-points, further k-points of its own for the field's response): 16 s on one H100 GPU.", "pydefect, finite-size charge corrections, 36 runs: 2 to 5 s each on 4 vCPUs, summing to 87 s.", "Its runs, timed or not, include those on the perfect crystal, and any on an element, but not those behind its hull of competing phases."]}}